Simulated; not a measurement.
{"material": "amorphous SiO₂/largely crystalline HfO₂ with an oxide layer of 75% Ba and 25% Ti", "family": "dipole layers between amorphous silica and largely crystalline hafnia", "design": {"dopant": "Ba", "codopant": "Ti", "share": 25}, "added_cations_1e14_per_cm2": {"Ba": 5.44, "Ti": 1.81}, "method": "Learned potentials made this structure. NEP89 quenched the two films, and PET-MAD relaxed them, and then, with every mass set to 25 u, melted the middle of the stack at 5000 K, held it at 3200 K for 4.5 ps, cooled it to 1400 K in 9 ps and then to 100 K, and relaxed it. r²SCAN at 500 eV (PAW, Γ point, dipole correction) then relaxed it for up to 12 steps, towards 0.12 eV/Å. Atoms tagged 0 stayed where the potentials put them, and those tagged 2 moved as one body. The undoped stacks' and crystalline oxides' values were calculated beforehand in the DFT code, with the same PAW files. A threshold shift is the vacuum step of a blank, which is the same stack with a layer of HfO₂, less this stack's.", "check_against_measurements": "This method missed its check: for six elements, differences between mean shifts were 0.32 V off, where 0.25 was allowed and predicting no change gives 0.44. That supports a large change's direction, and not its size. The other quantities are unchecked. No measured shift was compared for Ba. Measured with Ti alone, in other stacks: about +0.25 V for 1 nm of its oxide (Maeng et al., Applied Physics Letters 96, 082905, 2010).", "limits": "There is no silicon channel, gate metal or fixed charge, and the layer was put at the interface by hand. The potentials have no explicit long-range electrostatics. PET-MAD's energies favour large dipoles more than r²SCAN's do, so it probably exaggerates differences between layers. The slab's free faces can set its gap. The melt's height is fixed by an assumed volume for each oxide, which the added thickness mostly repeats.", "note": "This is one small glass. Its step scatters from glass to glass by 0.6 to 1.2 V, depending on the layer, so only the mean of many is a prediction. A state's shares are as the DFT code divides it among the atoms, and another division would give other shares.", "zero_of_the_shifts": "The blank only adds HfO₂ to HfO₂, which should shift nothing, yet its vacuum step lies 0.26 ± 0.05 V from that of the stack with no layer, for an unknown cause. So the zero of these shifts is unsure by about that much, and those from the blank were mostly more negative than the measured ones.", "threshold_shift_of_all_cells_V": {"mean": -1.033, "standard_error": 0.081, "cells": 127, "mean_from_the_stack_with_no_layer": -0.768}, "r2SCAN": {"vacuum_step_hafnia_less_silica_eV": -0.014, "slab_gap_eV": 3.581, "highest_filled_state_shares": {"O": 0.95, "Si": 0.0, "Hf": 0.05, "Ba": 0.0, "Ti": 0.0}, "lowest_empty_state_shares": {"O": 0.21, "Si": 0.0, "Hf": 0.02, "Ba": 0.01, "Ti": 0.75}, "threshold_shift_V": -1.355, "largest_force_left_eV_per_angstrom": 0.117, "dopants": {"Ba": {"effective_coordination_number": 5.42, "oxygen_bond_angstrom": 2.689, "share_of_its_oxygens_on_Si": 0.43, "share_of_its_oxygens_on_Hf": 0.63}, "Ti": {"effective_coordination_number": 4.26, "oxygen_bond_angstrom": 1.869, "share_of_its_oxygens_on_Si": 0.38, "share_of_its_oxygens_on_Hf": 0.62}}, "Si_O_Si_bridges": 43, "oxygens_on_one_Si": 10, "O_O_bonds": 0}, "structure_from_the_learned_potentials": {"cell_angstrom": [10.5, 10.5, 30.0], "elements": "O O Si O O O O Si Si O O Si O O O Si O O Si Si Si O O Si O O O Si O O Si Si O O O O O Si Si O O O Si Si O O Si O O Si O O O O O O O O O Si O Si Si O O O O Si Si O O Si Hf O O O Hf Hf O O O Hf O Hf O Hf Hf O O Hf Hf O O O O Hf O O O O Hf Hf O Hf Hf O O O O O O O O O Hf Hf Hf Hf O O O O O Hf O O Hf O O O O Hf O O O Hf Hf O O O Hf O O O Ba Ti O Ba Ba O O O Ba O O Ti O O O O Ba Ba", "tags": "100010111010110001101101111100110011101101010001000101011110010100001000112212121111212222222122211212122112112211121222122111111112122211221221111111111111111111", "positions_angstrom": [[9.486, 2.361, 10.867], [0.514, 7.755, 8.218], [7.578, 5.099, 6.256], [5.448, 2.96, 7.61], [10.442, 10.351, 11.102], [6.96, 9.418, 6.039], [9.194, 8.108, 12.025], [7.919, 2.629, 11.25], [2.63, 0.563, 9.635], [1.35, 4.02, 5.672], [4.376, 8.679, 12.667], [0.034, 3.964, 6.656], [1.339, 1.536, 9.818], [4.42, 6.796, 14.559], [3.249, 5.728, 5.902], [6.077, 6.374, 8.51], [7.47, 6.648, 5.682], [9.891, 6.304, 10.016], [10.31, 1.18, 10.159], [3.808, 7.034, 6.666], [5.838, 4.59, 10.74], [7.34, 3.937, 10.551], [5.039, 7.69, 5.837], [8.099, 1.316, 13.827], [1.075, 7.65, 11.418], [5.457, 9.723, 10.457], [6.902, 1.45, 10.785], [3.444, 7.511, 13.519], [6.71, 7.757, 7.943], [0.316, 5.029, 7.848], [6.728, 0.075, 9.962], [4.116, 9.229, 11.17], [4.504, 6.445, 8.04], [2.979, 3.756, 7.743], [7.957, 2.66, 12.878], [3.066, 10.492, 11.112], [9.95, 5.706, 12.637], [4.164, 3.02, 8.567], [10.163, 6.826, 11.563], [8.847, 0.085, 12.996], [4.05, 3.232, 5.419], [1.978, 5.979, 9.673], [5.555, 2.891, 6.004], [9.075, 9.668, 11.673], [9.461, 0.794, 8.85], [3.743, 1.508, 8.976], [9.966, 0.881, 7.321], [7.961, 9.672, 10.508], [0.534, 10.145, 7.008], [2.902, 4.169, 6.152], [2.411, 9.718, 8.747], [6.079, 6.111, 10.094], [6.595, 4.036, 5.492], [5.579, 4.787, 12.27], [0.008, 2.388, 7.044], [3.647, 2.013, 14.089], [2.258, 8.334, 14.197], [3.068, 6.391, 12.327], [3.516, 7.979, 10.34], [0.559, 6.25, 8.859], [9.084, 4.483, 6.09], [3.864, 1.433, 15.545], [1.488, 8.949, 7.662], [4.664, 3.832, 9.889], [8.576, 0.774, 6.51], [6.12, 1.372, 5.829], [6.996, 5.216, 7.792], [7.029, 0.372, 6.765], [2.439, 6.921, 10.924], [2.605, 8.134, 6.776], [6.599, 0.377, 8.389], [6.583, 7.89, 6.319], [6.183, 1.985, 17.955], [5.32, 9.102, 20.567], [6.457, 5.44, 24.573], [1.538, 0.192, 22.767], [3.68, 3.817, 20.31], [2.649, 8.939, 23.048], [7.001, 8.591, 14.858], [9.315, 3.69, 22.568], [2.871, 0.134, 18.683], [6.667, 5.076, 19.331], [7.515, 5.853, 14.903], [1.63, 1.612, 18.062], [4.015, 1.942, 24.537], [4.618, 7.197, 20.587], [0.063, 0.188, 24.154], [4.068, 0.192, 22.573], [9.264, 1.941, 24.528], [2.652, 1.942, 23.057], [7.899, 5.439, 23.045], [9.262, 5.444, 24.524], [6.458, 8.935, 24.573], [8.283, 1.811, 20.934], [1.206, 1.94, 24.581], [5.314, 0.186, 24.158], [4.066, 3.689, 22.573], [5.653, 0.508, 19.152], [7.972, 2.823, 18.025], [6.784, 3.687, 22.766], [6.813, 9.185, 19.133], [5.312, 7.187, 24.151], [10.484, 0.172, 16.954], [5.313, 3.688, 24.158], [7.901, 1.939, 23.05], [10.484, 8.786, 19.959], [2.644, 5.534, 20.91], [1.535, 3.69, 22.767], [6.737, 5.644, 17.474], [0.4, 1.241, 19.654], [9.313, 7.188, 22.561], [6.785, 0.188, 22.763], [0.104, 6.199, 19.943], [3.519, 7.114, 18.984], [1.642, 7.438, 19.786], [0.06, 3.69, 24.156], [10.046, 8.846, 17.713], [2.649, 5.441, 23.051], [1.205, 5.442, 24.575], [9.317, 0.193, 22.566], [8.14, 5.36, 20.718], [4.063, 7.187, 22.567], [6.458, 1.936, 24.577], [3.906, 0.075, 20.337], [8.539, 10.377, 18.662], [2.778, 8.83, 20.925], [9.4, 0.272, 20.466], [7.246, 0.718, 16.666], [5.365, 3.434, 19.112], [5.193, 5.261, 20.679], [1.251, 7.873, 17.872], [0.06, 7.189, 24.148], [8.442, 7.762, 18.478], [1.532, 7.19, 22.756], [4.015, 8.937, 24.523], [7.899, 8.938, 23.043], [7.503, 7.207, 16.379], [9.417, 7.748, 16.17], [6.783, 7.189, 22.756], [1.207, 8.936, 24.573], [8.974, 7.231, 20.387], [9.264, 8.94, 24.518], [4.013, 5.442, 24.528], [2.4, 3.296, 18.833], [1.501, 0.202, 13.867], [9.16, 1.551, 16.996], [2.38, 1.274, 16.191], [6.781, 7.091, 12.794], [3.483, 8.23, 16.701], [4.49, 10.383, 15.576], [6.19, 8.729, 17.246], [3.226, 1.927, 20.96], [10.208, 3.696, 20.125], [9.062, 1.81, 15.043], [6.644, 0.775, 14.151], [6.316, 10.075, 15.572], [10.464, 2.752, 17.231], [4.876, 2.342, 16.466], [8.063, 9.047, 20.923], [6.481, 7.143, 19.718], [9.696, 4.728, 14.879], [5.162, 4.295, 14.641]]}, "structure_after_r2SCAN": {"cell_angstrom": [10.5, 10.5, 30.0], "elements": "O O Si O O O O Si Si O O Si O O O Si O O Si Si Si O O Si O O O Si O O Si Si O O O O O Si Si O O O Si Si O O Si O O Si O O O O O O O O O Si O Si Si O O O O Si Si O O Si Hf O O O Hf Hf O O O Hf O Hf O Hf Hf O O Hf Hf O O O O Hf O O O O Hf Hf O Hf Hf O O O O O O O O O Hf Hf Hf Hf O O O O O Hf O O Hf O O O O Hf O O O Hf Hf O O O Hf O O O Ba Ti O Ba Ba O O O Ba O O Ti O O O O Ba Ba", "tags": "100010111010110001101101111100110011101101010001000101011110010100001000112212121111212222222122211212122112112211121222122111111112122211221221111111111111111111", "positions_angstrom": [[9.41, 2.261, 10.938], [0.514, 7.755, 8.218], [7.578, 5.099, 6.256], [5.448, 2.96, 7.61], [10.395, 10.272, 11.101], [6.96, 9.418, 6.039], [9.12, 8.034, 11.974], [7.828, 2.535, 11.29], [2.64, 0.55, 9.661], [1.35, 4.02, 5.672], [4.342, 8.571, 12.696], [0.034, 3.964, 6.656], [1.32, 1.489, 9.877], [4.377, 6.623, 14.6], [3.249, 5.728, 5.902], [6.077, 6.374, 8.51], [7.47, 6.648, 5.682], [9.87, 6.267, 9.99], [10.28, 1.129, 10.195], [3.808, 7.034, 6.666], [5.806, 4.545, 10.76], [7.3, 3.866, 10.585], [5.039, 7.69, 5.837], [7.892, 1.115, 13.826], [1.018, 7.532, 11.482], [5.428, 9.622, 10.435], [6.816, 1.373, 10.778], [3.433, 7.364, 13.553], [6.71, 7.757, 7.943], [0.316, 5.029, 7.848], [6.682, 0.005, 9.949], [4.101, 9.158, 11.208], [4.504, 6.445, 8.04], [2.979, 3.756, 7.743], [7.758, 2.483, 12.912], [3.092, 10.461, 11.127], [9.761, 5.641, 12.629], [4.164, 3.02, 8.567], [10.082, 6.742, 11.557], [8.718, -0.032, 12.951], [4.05, 3.232, 5.419], [1.959, 5.956, 9.672], [5.555, 2.891, 6.004], [9.006, 9.586, 11.625], [9.461, 0.794, 8.85], [3.743, 1.508, 8.976], [9.966, 0.881, 7.321], [7.95, 9.621, 10.416], [0.534, 10.145, 7.008], [2.902, 4.169, 6.152], [2.411, 9.718, 8.747], [6.068, 6.063, 10.092], [6.595, 4.036, 5.492], [5.501, 4.675, 12.289], [0.008, 2.388, 7.044], [3.301, 1.771, 14.288], [2.181, 8.121, 14.194], [3.06, 6.283, 12.319], [3.434, 7.951, 10.372], [0.559, 6.25, 8.859], [9.084, 4.483, 6.09], [3.599, 1.059, 15.683], [1.488, 8.949, 7.662], [4.635, 3.822, 9.886], [8.576, 0.774, 6.51], [6.12, 1.372, 5.829], [6.996, 5.216, 7.792], [7.029, 0.372, 6.765], [2.398, 6.857, 10.96], [2.605, 8.134, 6.776], [6.599, 0.377, 8.389], [6.583, 7.89, 6.319], [5.902, 1.385, 18.115], [4.829, 8.45, 20.68], [5.957, 4.773, 24.639], [1.038, -0.475, 22.833], [3.285, 3.178, 20.415], [2.149, 8.272, 23.114], [6.894, 8.257, 14.938], [8.815, 3.023, 22.634], [2.392, -0.546, 18.786], [6.189, 4.539, 19.3], [7.272, 5.457, 14.909], [1.232, 1.017, 18.18], [3.515, 1.275, 24.603], [4.078, 6.543, 20.634], [-0.438, -0.479, 24.22], [3.568, -0.474, 22.639], [8.763, 1.274, 24.594], [2.152, 1.274, 23.123], [7.399, 4.772, 23.111], [8.762, 4.777, 24.59], [5.958, 8.268, 24.639], [7.749, 1.158, 20.988], [0.706, 1.273, 24.647], [4.813, -0.481, 24.224], [3.565, 3.022, 22.639], [5.184, -0.118, 19.206], [7.672, 2.322, 18.144], [6.284, 3.02, 22.832], [6.308, 8.531, 19.228], [4.812, 6.52, 24.217], [9.988, -0.285, 17.042], [4.813, 3.021, 24.224], [7.401, 1.272, 23.116], [10.005, 8.199, 19.99], [2.226, 4.874, 20.968], [1.035, 3.023, 22.833], [6.215, 5.072, 17.386], [-0.108, 0.637, 19.696], [8.812, 6.521, 22.628], [6.285, -0.479, 22.829], [-0.299, 5.597, 19.924], [3.032, 6.526, 18.968], [1.184, 6.9, 19.728], [-0.44, 3.022, 24.222], [9.534, 8.359, 17.797], [2.149, 4.774, 23.117], [0.704, 4.775, 24.641], [8.816, -0.474, 22.632], [7.659, 4.785, 20.698], [3.563, 6.52, 22.633], [5.958, 1.269, 24.643], [3.46, -0.562, 20.429], [7.996, 9.685, 18.798], [2.291, 8.169, 20.983], [8.894, -0.349, 20.538], [7.009, 0.278, 16.694], [5.006, 2.808, 19.211], [4.766, 4.645, 20.738], [0.79, 7.461, 17.857], [-0.44, 6.522, 24.214], [7.966, 7.106, 18.542], [1.032, 6.523, 22.822], [3.515, 8.27, 24.589], [7.399, 8.271, 23.109], [7.048, 6.722, 16.458], [9.023, 7.145, 16.284], [6.283, 6.522, 22.822], [0.707, 8.269, 24.639], [8.59, 6.606, 20.45], [8.764, 8.273, 24.584], [3.513, 4.775, 24.594], [2.045, 2.662, 18.912], [1.373, -0.015, 13.826], [8.863, 1.25, 16.959], [2.142, 0.719, 16.34], [6.783, 6.87, 12.855], [3.091, 8.023, 16.803], [4.264, 10.039, 15.51], [5.793, 8.261, 17.243], [2.759, 1.272, 21.028], [9.732, 3.091, 20.204], [8.813, 1.593, 15.068], [6.47, 0.481, 14.138], [6.096, 9.721, 15.538], [10.225, 2.322, 17.315], [4.646, 1.896, 16.616], [7.577, 8.358, 20.998], [5.854, 6.528, 19.615], [9.649, 4.828, 15.007], [5.056, 3.966, 14.722]]}, "run_times": ["melt and quench of 2 cells with the learned potential PET-MAD, 64 runs (162 atoms): 2,388 to 5,431 s each on 4 vCPUs (AMD EPYC, Intel Xeon).", "r²SCAN relaxation, 127 runs (162 atoms): 102 to 823 s each on 16 vCPUs (AMD EPYC, Intel Xeon).", "HSE06 single point, 4 runs (162 atoms): 502 to 1,070 s each on 16 vCPUs (AMD EPYC, Intel Xeon)."]}